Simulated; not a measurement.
{"formula": "NaRa2NpO6", "space_group": "Fm-3m", "property": "band gap", "method": {"name": "HSE06, without phonons or spin–orbit coupling, but for the values that name the coupling", "program": "dft", "known_error": "In our three tests on gaps that end in an empty f level, HSE06 without spin–orbit coupling lay 0 to 1.1 eV above the measured optical gap."}, "notes": ["HSE06's band edges were sought on its k-mesh, at points where the ground state's bands lie at or near their edges, and where its own levels pointed to a narrower gap. So a place that symmetry doesn't fix is usually taken from those bands, and is only rough.", "The change that spin–orbit coupling makes to the gap is from HSE06 made self-consistent with it.", "Coordinates of k are in the reciprocal axes of the conventional cell.", "The remaining notes are on the crystal's structure and ground state.", "Nearly all the compounds of Ra from which the hull is built are copies of like elements' compounds, so a missing competing phase is likelier than usual."], "values": {"band_gap_eV": 3.1, "gap_type": "indirect, but nearly direct", "valence_top_at": "near k = (0.58, 0.58, 0)", "conduction_bottom_at": "Γ", "least_direct_gap_eV": 3.12, "least_direct_gap_at": "near k = (0.58, 0.58, 0)", "band_gap_with_spin_orbit_eV": 2.69, "gap_type_with_spin_orbit": "direct, or nearly so", "least_direct_gap_with_spin_orbit_eV": 2.69}, "structure": {"cell": {"a": 8.684}, "sites": [["Na", "4a", 0, 0, 0], ["Ra", "8c", 0.25, 0.25, 0.25], ["Np", "4b", 0.5, 0.5, 0.5], ["O", "24e", 0.2684, 0, 0]], "relaxed_in": "r²SCAN", "starting_structure": "a guess, made by putting other elements into another crystal's structure, with its cell estimated from like compounds, by learned potentials and a fit to DFT's volumes"}, "ground_state": {"method": "r²SCAN", "program": "dft", "energy_above_hull_meV_per_atom": 0, "band_gap_eV": 1.33, "band_gap_with_spin_orbit_eV": 0.95, "magnetic_order": "none"}, "run_times": {"this_property": ["HSE06 single point with band energies, 2 runs (10 atoms): 40 s (3×3×3 k-mesh, bands at 2 k-points) and 5.8 min (5×5×5 k-mesh, bands at 4 k-points) on 16 vCPUs (Intel Xeon).", "HSE06+SOC single point with band energies (10 atoms, 3×3×3 k-mesh, bands at 2 k-points): 4.7 min on 32 vCPUs (Intel Xeon).", "Together these used 4.2 vCPU-hours."]}}